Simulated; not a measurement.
{"formula": "LaB4", "space_group": "P4/mbm", "property": "relaxed structure and ground state", "method": {"name": "r²SCAN", "program": "VASP 6.6.1", "in_general": "The crystal is relaxed with density functional theory in VASP, a plane-wave PAW code, using r²SCAN, a meta-GGA functional, with spin. DFT starts from a learned potential's guess (PET-MAD or PET-OMat) where that lies near the starting structure, and from the starting structure too where the guess goes far. A few collinear magnetic orders are tried wherever a moment survives, and the relaxation keeps the starting symmetry unless such an order lowers it. All this is at 0 K, for perfectly ordered crystals, without zero-point energy, spin–orbit coupling, a Hubbard U or long-range dispersion forces. VASP gives the energies, forces and stresses, and our own optimiser moves the atoms and the cell, with the stress corrected for the finite cutoff."}, "structure": {"cell": {"a": 7.321, "c": 4.187}, "sites": [["La", "4g", 0.1835, 0.6835, 0], ["B", "4e", 0, 0, 0.2062], ["B", "4h", 0.411, 0.911, 0.5], ["B", "8j", 0.0388, 0.1729, 0.5]], "relaxed_in": "r²SCAN", "starting_structure": "a measured one from the Crystallography Open Database", "before_relaxation": {"space_group": "P4/mbm", "cell": {"a": 7.324, "c": 4.181}, "sites": [["La", "4g", 0.1834, 0.6834, 0], ["B", "4e", 0, 0, 0.2088], ["B", "4h", 0.4116, 0.9116, 0.5], ["B", "8j", 0.0394, 0.1743, 0.5]]}}, "values": {"volume_Å3_per_atom": 11.22, "density_g_per_cm3": 5.39, "formation_energy_eV_per_atom": -0.628, "cohesive_energy_eV_per_atom": 6.35, "band_gap_eV": 0.0, "magnetic_order": "none"}, "measured": ["Measured at an unlisted temperature: a = 7.324 Å and c = 4.181 Å (Kato et al., Acta Crystallographica B, 1974; COD 2105437). The relaxed volume is 0.1% larger. In the measured cell, the relaxed fractional coordinates put every atom within 0.02 Å of its measured place."], "notes_on_the_results": {"notes": ["Relaxed LaB₄: space group P4/mbm, 20 atoms in the primitive cell, 11.22 Å³ per atom, 5.39 g/cm³", "Neighbours: La has 18 B at 2.81 to 3.15 Å and 5 La (4 at 3.79 and 1 at 3.80 Å). B1 has 5 B (1 at 1.73 and 4 at 1.79 Å) and 4 La at 2.81 Å. B2 has 3 B (2 at 1.78 and 1 at 1.84 Å) and 6 La (4 at 2.97 and 2 at 3.15 Å). B3 has 5 B (1 at 1.78, 2 at 1.79 and 2 at 1.83 Å) and 4 La (2 at 2.85 and 2 at 2.92 Å).", "Formation energy: −0.628 eV per atom, from double hcp La (space group P6_3/mmc) and α-rhombohedral B (space group R-3m).", "Cohesive energy: 6.35 eV per atom, from free atoms. The elements' own are La 3.93, B 6.16.", "Magnetism: no moments survive from a start with parallel spins.", "Band gap (r²SCAN): none, as the valence and conduction bands overlap, by at least 0.65 eV. The density of states at the Fermi level, averaged over about 0.1 eV, is 0.11 per eV per atom."]}, "run_times": {"this_calculation": ["VASP, r²SCAN single point, 2 runs (20 atoms): 4.3 min (24 k-points, spin-polarised, light settings) and 11 min (192 k-points) on 4 vCPUs (Intel Xeon).", "The learned potential PET-OMat, finite-difference Hessian to precondition DFT's relaxation (20 atoms): 12 s on 4 vCPUs (AMD EPYC).", "VASP, r²SCAN relaxation (20 atoms, 80 k-points, 3 steps): 3.2 min on 16 vCPUs (AMD EPYC).", "VASP, r²SCAN single point with band energies (20 atoms, 192 k-points, bands at 302 k-points): 19 min on 16 vCPUs (AMD EPYC).", "Together these used 7.1 vCPU-hours."]}}